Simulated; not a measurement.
{"formula": "MgFe2(PO4)2", "space_group": "C2/c", "property": "magnetic ground state among collinear orders", "method": {"name": "r²SCAN+U (U = 2.5 eV on Fe)", "program": "dft", "known_error": "On oxides and halides with a U in our tests, it told rightly whether a magnet has a net moment or is an antiferromagnet in 158 of 184, missed measured ordered moments by 0.3 μB on average, and gave an order to 10 of 11 that really have none. Its competing phases and elements may have used any of our builds. Put on one zero, their energies agreed within 0.13 meV per atom in nine of ten, but about one magnetic run in fifty ended in another state."}, "notes": ["The moments are spins alone, and a site's is that within a sphere whose radius is about 0.4 of its atom's shortest bond.", "A label such as Fe1 counts that element's sites, in the structure's order.", "In our tests on oxides, the gap in r²SCAN with a U missed measured ones by 0.5 eV on average, and was about as often too wide as too narrow."], "caution": "Some of these results are doubtful; see the notes after them.", "structure": {"cell": {"a": 16.439, "b": 5.144, "c": 16.382, "beta": 120.41}, "sites": [["Mg", "8f", 0.1527, 0.2084, 0.1234], ["Fe", "4c", 0.25, 0.25, 0], ["Fe", "4e", 0, 0.0288, 0.25], ["Fe", "8f", 0.0941, 0.1949, 0.4652], ["P", "8f", 0.0236, 0.302, 0.6136], ["P", "8f", 0.2107, 0.2251, 0.3544], ["O", "8f", 0.032, 0.405, 0.0973], ["O", "8f", 0.0625, 0.242, 0.7172], ["O", "8f", 0.0821, 0.2218, 0.9495], ["O", "8f", 0.0816, 0.1427, 0.5805], ["O", "8f", 0.1149, 0.2171, 0.3527], ["O", "8f", 0.2006, 0.2532, 0.2592], ["O", "8f", 0.2336, 0.0436, 0.5787], ["O", "8f", 0.2328, 0.4752, 0.0946]], "relaxed_in": "r²SCAN+U (U = 2.5 eV on Fe)", "starting_structure": "a calculated one from the Materials Project"}, "values": {"magnetic_order": "ferrimagnetic", "kind_of_order_is_decided_in_this_method": false, "net_moment_μB_per_formula_unit": 4.0, "magnetisation_T": 0.31, "site_moments_μB": {"Fe1": 3.47, "Fe2": -3.33, "Fe3": 3.41, "O2": -0.04, "O3": 0.05, "O4": 0.03, "O7": 0.04, "O8": 0.03}, "list_of_orders": [{"order": "the ground state's order (spins opposed in all of the Fe2–Fe3 pairs at 3.17 Å, none of the Fe1–Fe3 pairs at 3.26 Å, none at 3.68 Å and none of the Fe3–Fe3 pairs at 4.30 Å)", "energy_meV_per_magnetic_atom": -2.5}, {"order": "spins opposed in none of the Fe2–Fe3 pairs at 3.17 Å, none of the Fe1–Fe3 pairs at 3.26 Å, all at 3.68 Å and half of the Fe3–Fe3 pairs at 4.30 Å", "energy_meV_per_magnetic_atom": -2.2}, {"order": "spins opposed in all of the Fe2–Fe3 pairs at 3.17 Å, none of the Fe1–Fe3 pairs at 3.26 Å, none at 3.68 Å and all of the Fe3–Fe3 pairs at 4.30 Å", "energy_meV_per_magnetic_atom": -2.2}, {"order": "parallel spins", "energy_meV_per_magnetic_atom": 0}]}, "ground_state": {"method": "r²SCAN+U", "program": "dft", "energy_above_hull_meV_per_atom": 42}, "notes_on_the_results": {"notes": ["By their coarse meshes of k-points, the list's energies can be several meV off.", "The magnetic order is undecided, since the lowest states are too close to rank with confidence. One of them has opposed spins and no net moment, and the values are for another. Spins are opposed in all of the Fe2–Fe3 pairs at 3.17 Å and in none of the Fe1–Fe3 pairs at 3.26 Å.", "This is the lowest state found from 46 collinear starts. The list's distances and energies, per Fe, are from rougher runs with fewer k-points, on the structure relaxed from parallel spins. With the full k-points, and relaxed only where that promised a gain, this state lies 2.5 meV per Fe below parallel spins. Relaxing this order promised next to no gain, so its structure is the one to which the parallel start relaxed. The list leaves out further states, from −1.8 up.", "The electrons with a U may settle in several states, and this is the lowest that a search found in this cell."]}}